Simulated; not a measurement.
{"material": "AlN with Er on 50% of the cation sites, stress-free", "series": ["AlN with 24 X on cation sites, in a cell of 48 formula units, stress-free: the element X changes", "AlN with n Er on cation sites, in a cell of 48 formula units, stress-free: the number n changes"], "method": "Plane-wave PAW DFT in our DFT code, with static nuclei, in a neutral periodic cell of 48 formula units, Al24Er24N48. Structures were searched with the learned potential PET-MAD, which also proposed the steps, and relaxed on r²SCAN+rVV10's forces at the k-point (¼, ¼, ¼). Values in r²SCAN, PBEsol and LDA are each relaxed again in that functional, on its own lattice, and HSE06's are single points on the r²SCAN+rVV10 structures. Energies, gaps and charges are taken on four k-points that include Γ, after a search for lower electronic states, which also tries spin in the main method, and in the others if the gap is narrow. A gap is between the last filled and the first empty level there, a defect's included. The smooth cutoff is centred at 570 eV, or 510 eV in HSE06. The cell's size and c/a are free, and it keeps its hexagonal shape. The cations are in one fixed quasi-random arrangement. The 4f shell of Er is held in the core. Coordinations are Hoppe's effective ones, with their weighted bond lengths. The dopants' and vacancies' sites aren't searched again in the reversed state, so it can differ in energy. Uniform reversal is a climbing elastic band on which the columns of atoms along c are held in step. The atoms are otherwise free. A barrier is its top over the starting state. That top wasn't tested for a second unstable direction, so a lower way may lie beside it. The polarisation is half the charge that a reversal moves along c, by Berry phases. Those phases, and the images' and the reversed state's energies, are at (¼, ¼, ¼). The steepest slope is the field along c at which the band's own path would run downhill throughout. Nothing is relaxed in a field, so it only estimates the intrinsic coercive field. Real films switch by nuclei and moving walls, at lower fields. The free path holds no atoms, and its barrier depends on the cell's size. It was searched with PET-MAD, on which its way between the saddles rests. The other methods have only the saddle that is highest in the main one.", "known_errors": ["The checks against measurements give mean differences, for r²SCAN+rVV10 unless another method is named. Our marks were set beforehand. A value's is in brackets, and changes between compositions or stresses have to be within 50% of their size, with 80% going the right way.", "The polarisation, against the remanent one of AlScN, AlBN, AlYN, AlGdN, GaScN and ZnMgO films: 7% off on 15 values (mark 10%); the changes are 37% off; 6 of 6 go the right way. This met our marks.", "The steepest slope of a uniform reversal's energy against its polarisation, in stress-free cells, against alloy films' coercive fields: 4.0 times as large on 9 values (mark 50%). This missed our marks. In clamped AlScN it's 6 times. Films switch by nuclei and moving walls.", "That slope's relative changes, against those of coercive fields: the changes are 39% off; 12 of 14 go the right way. This met our marks.", "Barriers have no measured values. Other dopants weren't checked, nor the effects of vacancies.", "VASP's r²SCAN+rVV10 differs by 1% on 6 barriers (of 228 meV per formula unit on average).", "In undoped crystals, on 24 barriers (of 409 meV per formula unit on average), the differences from the RPA are 3% for r²SCAN+rVV10, 4% for r²SCAN, 8% for PBEsol, 4% for LDA and 2% for HSE06.", "The free path is searched twice, the second time harder, and the lower sound one is kept. ", "Our DFT code warns that the Berry phases' mesh is coarse, but 2×2×4 k-points changed 7 polarisations by 0.2% at most.", "Another quasi-random arrangement of the dopants changed 12 uniform barriers by 4% on average, and 19 meV per formula unit at most."], "starting_state": {"r²SCAN+rVV10": {"a_A": 3.486, "c_A": 5.128, "c_over_a": 1.471, "mean_u": 0.4067, "least_and_most_buckling_of_a_column_A": [0.2, 0.69], "volume_per_cation_site_A3": 26.98, "by_element": {"Al": {"coordination": 3.9, "bond_A": 1.922, "bader_charge_e": 2.48}, "Er": {"coordination": 4.1, "bond_A": 2.236, "bader_charge_e": 1.89}, "N": {"coordination": 3.4, "bond_A": 2.018, "bader_charge_e": -2.19}}}, "gap_eV": {"r²SCAN+rVV10": 2.82, "HSE06": 3.54}}, "uniform_reversal": {"by the layered hexagonal structure": {"motion": "Each buckled layer flattens, and buckles the other way.", "barrier_meV_per_formula_unit": {"r²SCAN+rVV10": 138.1, "r²SCAN": 146.1, "PBEsol": 108.2, "LDA": 106.6, "HSE06": 140.7}, "polarisation_uC_per_cm2": {"r²SCAN+rVV10": 87.0, "r²SCAN": 88.4, "PBEsol": 85.9, "LDA": 86.1}, "steepest_slope_as_a_field_there_and_back_MV_per_cm": {"r²SCAN+rVV10": [14.3, 14.5], "r²SCAN": [14.7, 15.1], "PBEsol": [11.3, 11.6], "LDA": [11.4, 11.7]}, "reversed_state's_energy_meV_per_formula_unit": {"r²SCAN+rVV10": 9.6, "r²SCAN": 11.1, "PBEsol": 6.9, "LDA": 6.1}, "r²SCAN+rVV10": {"anions'_mean_travel_against_the_cations_A": 0.954, "effective_charge_of_an_anion_over_that_travel_e": -3.07, "images": {"charge_switched_uC_per_cm2": [0.0, 2.8, 10.0, 21.9, 39.3, 62.0, 87.7, 114.6, 137.5, 154.1, 165.1, 171.5, 174.0], "energy_meV_per_formula_unit": [0.0, 4.3, 16.1, 43.2, 83.3, 121.9, 137.7, 122.0, 87.0, 50.7, 24.1, 13.2, 9.6], "largest_force_left_eV_per_A": 0.07}}, "top": {"r²SCAN+rVV10": {"a_A": 3.618, "c_A": 4.65, "c_over_a": 1.285, "mean_u": 0.5005, "least_and_most_buckling_of_a_column_A": [-0.01, 0.01], "volume_per_cation_site_A3": 26.35, "by_element": {"Al": {"coordination": 3.8, "bond_A": 1.965, "bader_charge_e": 2.48}, "Er": {"coordination": 4.7, "bond_A": 2.26, "bader_charge_e": 1.9}, "N": {"coordination": 3.7, "bond_A": 2.07, "bader_charge_e": -2.19}}}, "gap_eV": {"r²SCAN+rVV10": 1.54, "HSE06": 2.19}}}}, "lowest_free_path_found": {"search": "PET-MAD relaxed 10 paths, towards 1 reversed state. The one that was kept, by its r²SCAN+rVV10 top, began as the route by the layered hexagonal structure, taken by single columns. It has 17 high summits in PET-MAD, of which r²SCAN+rVV10 refined 3.", "barrier_meV_per_formula_unit": {"r²SCAN+rVV10": 41.5, "r²SCAN": 39.2, "PBEsol": 38.3, "LDA": 40.0, "HSE06": 35.5}, "r²SCAN+rVV10": {"barrier_eV_per_cell": 1.99, "barrier_over_the_lowest_uniform_one": 0.3, "columns_at_the_top": {"under a fifth of the way": 11, "on their way": 5, "over four fifths of the way": 8}}, "top": {"r²SCAN+rVV10": {"a_A": 3.526, "c_A": 5.045, "c_over_a": 1.431, "mean_u": 0.4898, "least_and_most_buckling_of_a_column_A": [-0.66, 0.68], "volume_per_cation_site_A3": 27.15, "by_element": {"Al": {"coordination": 3.8, "bond_A": 1.912, "bader_charge_e": 2.48}, "Er": {"coordination": 4.3, "bond_A": 2.253, "bader_charge_e": 1.91}, "N": {"coordination": 3.3, "bond_A": 2.015, "bader_charge_e": -2.19}}}, "gap_eV": {"r²SCAN+rVV10": 2.47, "HSE06": 3.16}}}, "changes": {"from": "AlN, stress-free", "the barrier to uniform reversal by the layered hexagonal structure, in meV per formula unit": {"r²SCAN+rVV10": -88.1, "r²SCAN": -88.7, "PBEsol": -86.3, "LDA": -87.5, "HSE06": -82.9, "methods_agree_on_the_sign": "yes"}, "the barrier on the lowest free path found, in meV per formula unit": {"r²SCAN+rVV10": -53.5, "r²SCAN": -52.2, "PBEsol": -54.2, "LDA": -56.0, "HSE06": -56.5, "methods_agree_on_the_sign": "yes"}, "the polarisation that reverses by the layered hexagonal structure, in μC/cm²": {"r²SCAN+rVV10": -48.0, "r²SCAN": -46.3, "PBEsol": -47.9, "LDA": -49.9, "methods_agree_on_the_sign": "yes"}}, "r²SCAN+rVV10_structure_at_the_top_by_the_layered_hexagonal_structure": {"cell_A": [[10.853, 0.0, 0.0], [0.0, 12.532, 0.0], [0.0, 0.0, 9.3]], "fractional_positions": {"Al": "0.9980 0.0164 0.9661; 0.1535 0.2446 0.9668; 0.9949 0.0131 0.4847; 0.1513 0.2514 0.4850; 0.9900 0.1770 0.7116; 0.1426 0.4074 0.7165; 0.9917 0.6673 0.2380; 0.9878 0.4951 0.4817; 0.9858 0.6567 0.7119; 0.3441 0.1856 0.2364; 0.5026 0.4150 0.2350; 0.5132 0.2592 0.4819; 0.5148 0.9185 0.2265; 0.5146 0.9620 0.7248; 0.8365 0.2506 0.9642; 0.6765 0.0007 0.4886; 0.8349 0.2514 0.4868; 0.6801 0.1747 0.7154; 0.8366 0.4103 0.7110; 0.6746 0.4911 0.9727; 0.8363 0.9085 0.2501; 0.6776 0.4938 0.4805; 0.8320 0.7316 0.4832; 0.6839 0.6445 0.7219", "Er": "0.9970 0.1632 0.2320; 0.1537 0.4047 0.2310; 0.9861 0.4933 0.9649; 0.1484 0.7609 0.9739; 0.1582 0.9320 0.2293; 0.1437 0.7544 0.4779; 0.1666 0.9361 0.7234; 0.3444 0.0174 0.9791; 0.5157 0.2564 0.9787; 0.3518 0.0188 0.4737; 0.3333 0.1976 0.7203; 0.5165 0.4288 0.7215; 0.3265 0.4800 0.9774; 0.5054 0.7400 0.9521; 0.3269 0.6666 0.2273; 0.3274 0.4790 0.4753; 0.5094 0.7486 0.4992; 0.3121 0.6499 0.7252; 0.6868 0.0022 0.9746; 0.6649 0.1596 0.2447; 0.8249 0.4163 0.2352; 0.8341 0.7509 0.9755; 0.6674 0.6629 0.2319; 0.8407 0.9145 0.7094", "N": "0.9759 0.9939 0.2445; 0.1821 0.2304 0.2457; 0.9921 0.1709 0.4833; 0.1340 0.4054 0.4777; 0.9960 0.0270 0.7086; 0.1373 0.2568 0.7081; 0.9947 0.1718 0.9629; 0.1474 0.3910 0.9718; 0.9929 0.5190 0.2356; 0.1398 0.7526 0.2288; 0.9791 0.6493 0.4888; 0.1592 0.9421 0.4759; 0.9933 0.4942 0.7139; 0.1325 0.7537 0.7231; 0.9939 0.6621 0.9634; 0.1549 0.9490 0.9766; 0.3803 0.0198 0.2274; 0.4949 0.2627 0.2381; 0.3421 0.2002 0.4762; 0.5232 0.4121 0.4774; 0.3522 0.0212 0.7249; 0.5306 0.2526 0.7211; 0.3184 0.1939 0.9804; 0.5203 0.4280 0.9794; 0.3418 0.4825 0.2288; 0.4968 0.7707 0.2298; 0.3206 0.6615 0.4763; 0.5269 0.9255 0.5239; 0.3040 0.4710 0.7244; 0.5135 0.6851 0.7242; 0.3186 0.6608 0.9757; 0.5120 0.9155 0.9285; 0.6732 0.9757 0.2436; 0.8298 0.2485 0.2419; 0.6713 0.1671 0.4868; 0.8340 0.4112 0.4839; 0.6765 0.0224 0.7203; 0.8353 0.2540 0.7086; 0.6934 0.1736 0.9709; 0.8141 0.3996 0.9637; 0.6478 0.4905 0.2407; 0.8478 0.7545 0.2449; 0.6843 0.6501 0.4781; 0.8355 0.9173 0.4758; 0.6993 0.4981 0.7134; 0.8291 0.7309 0.7122; 0.6774 0.6396 0.9743; 0.8650 0.9254 0.9829"}}, "run_times": ["one route's r²SCAN+rVV10 relaxations and elastic bands in our DFT code, with starts and steps from PET-MAD (96 atoms): 1,310 s on 4 vCPUs (AMD EPYC).", "a search for paths with PET-MAD, and its r²SCAN+rVV10 saddles in our DFT code (96 atoms): 3,690 s on 8 vCPUs (AMD EPYC).", "a search for paths with PET-MAD, and its r²SCAN+rVV10 saddles in our DFT code (96 atoms): 6,345 s on 16 vCPUs (AMD EPYC).", "r²SCAN+rVV10 single points in our DFT code, with a search for lower electronic states and Bader charges (96 atoms): 359 s on 16 vCPUs (AMD EPYC).", "the phases, bands and saddle relaxed again in r²SCAN, in our DFT code, with steps from PET-MAD (96 atoms): 986 s on 8 vCPUs (AMD EPYC).", "r²SCAN single points in our DFT code, with a search for lower electronic states (96 atoms): 191 s on 16 vCPUs (AMD EPYC).", "the phases, bands and saddle relaxed again in PBEsol, in our DFT code, with steps from PET-MAD (96 atoms): 554 s on 8 vCPUs (AMD EPYC).", "PBEsol single points in our DFT code, with a search for lower electronic states (96 atoms): 132 s on 16 vCPUs (AMD EPYC).", "the phases, bands and saddle relaxed again in LDA, in our DFT code, with steps from PET-MAD (96 atoms): 518 s on 8 vCPUs (AMD EPYC).", "LDA single points in our DFT code, with a search for lower electronic states (96 atoms): 107 s on 16 vCPUs (AMD EPYC).", "HSE06 single points in our DFT code, with a search for lower electronic states (96 atoms): 83 s on one H200.", "r²SCAN+rVV10 single points in our DFT code, with a search for lower electronic states and Berry phases (96 atoms): 338 s on 8 vCPUs (AMD EPYC).", "r²SCAN single points in our DFT code, with a search for lower electronic states and Berry phases (96 atoms): 174 s on 16 vCPUs (AMD EPYC).", "PBEsol single points in our DFT code, with a search for lower electronic states and Berry phases (96 atoms): 202 s on 16 vCPUs (AMD EPYC).", "LDA single points in our DFT code, with a search for lower electronic states and Berry phases (96 atoms): 187 s on 16 vCPUs (AMD EPYC)."]}